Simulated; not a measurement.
{"what": "The least recoil energy that knocks H off a surface, as in sputtering and in the ion step of plasma atomic layer etching", "surface": "bare Mo(110), then modified (added H: 24 in the cell, or 28.6 per nm²)", "kick": "It's given to the H atom, along the outward normal.", "series": "Other records change the material, its ending, the modifier, its coverage, the kicked atoms or the angle.", "method": "Born–Oppenheimer molecular dynamics in plane-wave PAW DFT, with r²SCAN in VASP, a cutoff of 400 eV and no dipole correction. It has a shifted 2×2 mesh, Gaussian smearing of 0.2 eV, whose free energy it follows, and the PAW files H and Mo.", "search": "The kicked atoms are given one common velocity, and the rest start still, at 0 K. Velocity Verlet moves them on VASP's forces, with no thermostat and a time step that keeps each move under about 0.1 Å. As bonds stretch, the electrons are solved again from spin-polarised starts, and a lower state is taken. A trial near the threshold then goes back to about where that state became the lower. The energy that it still gains is added to the outward motion of the kicked atoms and their ligands. A trial ends once the leading atom has turned back, or has come clear, with whatever it carries, by 2.5 Å more than the covalent radii's sum and at least 4 Å, or by 0.8 Å less once it's over the whole slab and pulled by under 0.2 eV/Å. One that does neither in 1.6 ps or 700 steps, or that nears the slab's next image, counts as not leaving. One that is clear counts as leaving if it has energy to spare. That is its kinetic energy along the normal, less the binding that remains and the numerical drift of the total energy, of which a hot molecule, or one with atoms that weren't kicked, is charged only its rise's share. The binding comes from the slab and the fragment calculated apart, each neutral and as it stands. Kicks are tried until one that takes it off and one that doesn't lie within 6%. That assumes that a stronger kick never does less, which can fail where the atom runs into others or can take them with it. Where that seemed likely, a weaker kick was tried too.", "limits": "This is one site and one direction, and counts only the first flight. What leaves is taken to be neutral, and the electrons stay in their lowest state that was found. Their total spin is free to change, which a real flight may be too quick for, and would then cost more. There are no vibrations, which would spread the threshold, and no spin–orbit coupling, which would lower it for a heavy open-shell atom. It isn't the ion energy at which sputtering begins, since an ion passes on only part of its energy, and that has to be turned outwards.", "check_against_measurements": "Three thresholds in r²SCAN were checked against electron-beam damage. A threshold's largest part is the energy to free an atom, which was checked by 24 elements' cohesive energies, without zero-point or spin–orbit terms. In r²SCAN those are a mean of 0.36 eV (6%) off, and the differences between elements 0.51 eV (25%), of which 94% have the right sign. The three thresholds meet the marks that were set beforehand, but those differences miss theirs, of 20%, so a comparison between elemental solids is rough. Its bonds to other elements weren't checked.", "slab": "Mo₆₀H₂₄, over 84 Å². The slab was cut from the bulk crystal, with 5 atomic layers. The lowest 2 are held at the bulk's places. The modified layer is the lowest, in r²SCAN+rVV10 in our DFT code, of those that learned potentials proposed after 26,161 trial structures. A plasma leaves a layer that is less ordered, and often thicker. Its lattice is r²SCAN+rVV10's, from our DFT code. Its free atoms were relaxed in r²SCAN in VASP, to a largest force of 0.04 eV/Å.", "threshold_in_r²SCAN": {"eV": 2.76, "between_eV": [2.69, 2.838], "found": "as the middle of those two kicks, to within 2.7%", "the_H_leaves_just_above_it_as": "H", "ratio_to_the_frozen_removal_energy": 1.02}, "the_kicked_atoms": {"about": "In r²SCAN, before the kick. Bonds are judged by distance, up to 1.25 times the covalent radii's sum, but none is counted between a compound's cations, and only one for an H on a non-metal. Bader's charges scatter by about 0.1 e between like atoms.", "kicked_mass_Da": 1.0, "depth_of_the_H_under_the_highest_atom_Å": 0.0, "bonds_to_the_rest_Å": {"H–Mo": [1.69]}, "Bader_charges_e": {"the_kicked_H": -0.18, "mean_of_the_atoms_that_hold_it": {"Mo": 0.96}}}, "frozen_removal_energy": {"about": "The energy to take the kicked atoms far away with every atom frozen, theirs and the slab's, as single points on the r²SCAN structure. The slab and the free atoms are each neutral, and each the lowest that a few starting spins led to. The other methods start from r²SCAN's electronic states, and only rVV10 has long-range dispersion. Nothing relaxes, so it's more than a desorption energy.", "eV": {"r²SCAN": 2.72, "r²SCAN+rVV10": 2.75, "PBEsol": 2.9, "RPBE": 2.57}, "the_methods": "agree that it costs energy", "spread_eV": 0.34, "spread_%_of_r²SCAN's": 12.4, "moments_in_r²SCAN_μB": {"free H": 1, "the slab that is left": 0.75}, "note": "The slab that is left has 0.1 μB in PBEsol and 0.4 μB in RPBE."}, "trials_in_r²SCAN": [{"kick_eV": 2.69, "outcome": "the H turned back", "after_fs": 44, "steps_calculated": 36, "highest_rise_Å": 2.05, "gained_by_changes_of_spin_state_eV": 0.02, "drift_of_the_total_energy_%_of_the_kick": 0.1}, {"kick_eV": 2.838, "outcome": "H leaves", "after_fs": 47, "steps_calculated": 43, "highest_rise_Å": 3.34, "kinetic_energy_along_the_normal_eV": 0.09, "binding_that_remains_eV": 0.01, "spare_eV": 0.08, "gained_by_changes_of_spin_state_eV": 0.02, "drift_of_the_total_energy_%_of_the_kick": 0.2}, {"kick_eV": 4.105, "outcome": "H leaves", "after_fs": 15, "steps_calculated": 33, "highest_rise_Å": 2.84, "kinetic_energy_along_the_normal_eV": 1.38, "binding_that_remains_eV": 0.02, "spare_eV": 1.36, "gained_by_changes_of_spin_state_eV": 0.03, "drift_of_the_total_energy_%_of_the_kick": 0.1}], "the_slowest_flight_that_left": {"about": "In r²SCAN, after the kick of 2.838 eV. The rise, the kinetic energy and the pull are along the normal, for the centre of mass of the kicked atoms with any ligands that hung on them, less any that have broken away. Their moment is that within the PAW spheres, which hold only part of it.", "columns": ["fs", "rise_Å", "kinetic_energy_eV", "the_cell's_potential_energy_eV", "pull_back_eV_per_Å", "moment_μB"], "rows": [[2.45, 0.53, 1.93, 0.91, 2.47, 0.0], [5.79, 1.05, 0.79, 2.0, 1.45, 0.24], [10.91, 1.55, 0.33, 2.43, 0.54, 0.33], [18.14, 2.02, 0.16, 2.58, 0.19, 0.37], [28.68, 2.54, 0.11, 2.61, 0.05, 0.38], [40.38, 3.05, 0.09, 2.62, 0.02, 0.38]], "hardest_pull_eV_per_Å": 2.48, "at_a_rise_of_Å": 0.62, "as_H_comes_clear": {"angle_from_the_normal_deg": 37, "kinetic_energy_of_its_sideways_motion_eV": 0.05, "kinetic_energy_of_the_slab_eV": 0.08, "largest_move_of_an_atom_of_the_slab_Å": 0.93}}, "least_energy_of_a_particle_that_could_give_the_kick": {"about": "By the kinematics of one elastic head-on collision, from the r²SCAN threshold. They hold only for one direct hit from behind the atom, as by an electron that has crossed a thin foil, and aren't thresholds for a plasma's ions.", "an_ion_eV": {"He": 4.3, "Ne": 15.3, "Ar": 28.8, "Kr": 58.8, "Xe": 91.4}, "an_electron_keV": 1.27}, "tests_of_the_method": {"The frozen removal energy in r²SCAN on a shifted 4×4 mesh": {"eV": 2.71, "difference_eV": 0.0, "difference_%": -0.1}}, "structure": {"about": "In Å, with atoms counted from 0.", "cell": [[10.428, 0.0, 0.0], [-3.792, 8.044, 0.0], [0.0, 0.0, 25.9]], "symbols": ["Mo", "Mo", "Mo", "Mo", "Mo", "Mo", "Mo", "Mo", "Mo", "Mo", "Mo", "Mo", "Mo", "Mo", "Mo", "Mo", "Mo", "Mo", "Mo", "Mo", "Mo", "Mo", "Mo", "Mo", "Mo", "Mo", "Mo", "Mo", "Mo", "Mo", "Mo", "Mo", "Mo", "Mo", "Mo", "Mo", "Mo", "Mo", "Mo", "Mo", "H", "H", "H", "H", "H", "H", "H", "Mo", "Mo", "Mo", "Mo", "Mo", "Mo", "Mo", "Mo", "Mo", "Mo", "Mo", "Mo", "Mo", "Mo", "Mo", "H", "H", "H", "H", "H", "H", "H", "H", "H", "H", "Mo", "H", "H", "H", "H", "Mo", "Mo", "Mo", "Mo", "H", "H", "H"], "positions": [[-0.474, 4.692, 2.0], [0.0, 7.373, 2.0], [1.422, 0.67, 2.0], [1.896, 3.352, 2.0], [2.37, 6.033, 2.0], [4.266, 2.011, 2.0], [4.74, 4.692, 2.0], [5.214, 7.373, 2.0], [6.636, 0.67, 2.0], [7.11, 3.352, 2.0], [-2.844, 6.033, 2.0], [-0.948, 2.011, 2.0], [0.948, 5.362, 4.223], [5.214, 0.0, 4.223], [2.844, 1.341, 4.223], [3.318, 4.022, 4.223], [3.792, 6.703, 4.223], [5.688, 2.681, 4.223], [6.162, 5.362, 4.223], [0.0, 0.0, 4.223], [8.058, 1.341, 4.223], [-1.896, 4.022, 4.223], [-1.422, 6.703, 4.223], [0.474, 2.681, 4.223], [2.38, 6.031, 6.431], [6.612, 0.653, 6.474], [4.262, 2.02, 6.452], [4.746, 4.688, 6.444], [5.221, 7.389, 6.451], [7.117, 3.357, 6.46], [3.802, 6.677, 8.669], [8.076, 1.361, 8.689], [5.638, 2.654, 8.666], [6.174, 5.395, 8.682], [-0.014, -0.001, 8.703], [-1.914, 3.998, 8.689], [5.203, 7.353, 10.867], [-2.987, 5.948, 10.968], [1.432, 0.662, 11.049], [-0.401, 4.823, 10.878], [0.247, 1.401, 12.262], [4.621, 8.83, 11.891], [5.689, 5.812, 11.915], [-3.016, 4.68, 12.348], [-3.594, 7.478, 11.916], [5.9, 4.006, 9.939], [0.167, 3.312, 11.796], [9.468, 2.007, 6.437], [13.749, -3.348, 6.432], [11.389, -2.004, 6.476], [11.844, 0.679, 6.43], [12.321, 3.342, 6.439], [14.214, -0.672, 6.446], [10.903, 2.681, 8.661], [15.159, -2.691, 8.616], [12.786, -1.323, 8.65], [13.249, 1.323, 8.656], [7.109, -4.01, 8.683], [5.244, 0.002, 8.663], [12.27, 3.298, 10.721], [4.276, 1.963, 11.033], [6.787, 0.758, 10.761], [7.131, -2.786, 12.319], [11.699, 4.853, 11.786], [14.932, -1.504, 10.041], [12.975, 1.971, 11.891], [4.287, 0.816, 12.512], [4.323, 3.299, 12.331], [13.631, 0.442, 10.308], [5.245, -1.159, 12.374], [7.276, -0.754, 11.829], [13.639, -2.63, 12.661], [13.807, -0.877, 12.27], [12.394, 0.167, 12.751], [14.371, -0.746, 13.858], [5.008, 0.258, 10.59], [12.96, -1.522, 10.589], [-0.921, 2.05, 10.953], [7.333, 3.394, 10.998], [6.166, -1.975, 10.95], [8.258, -3.428, 11.0], [12.921, -1.334, 13.596], [9.83, -5.881, 11.868], [8.493, 2.824, 12.32]], "held_atoms": [0, 1, 2, 3, 4, 5, 6, 7, 8, 9, 10, 11, 12, 13, 14, 15, 16, 17, 18, 19, 20, 21, 22, 23], "kicked_atoms": [74], "direction_of_the_kick": [0, 0, 1], "moves_of_over_0.2_Å_by_the_end_of_the_trial_at_2.838_eV": {"H 74": [-1.35, -0.3, 3.34], "H 81": [0.8, 0.27, 0.41]}}, "run_times": ["r²SCAN relaxation in VASP (84 atoms): 966 s on 32 vCPUs (AMD EPYC).", "single point in VASP (r²SCAN), 6 runs (83 to 84 atoms): 229 to 1,792 s each on 32 vCPUs (AMD EPYC, Intel Xeon).", "single points of a free atom or molecule in VASP, in several spin states (r²SCAN) (1 atoms): 19 s on 16 vCPUs (Intel Xeon).", "a leg of a r²SCAN trajectory in VASP, 5 runs (84 atoms): 1,674 to 5,063 s each on 32 vCPUs (AMD EPYC, Intel Xeon).", "single points in VASP (r²SCAN, r²SCAN+rVV10, PBEsol, RPBE), 2 runs (83 to 84 atoms): 358 to 1,062 s each on 32 vCPUs (AMD EPYC).", "single points of a free atom or molecule in VASP, in several spin states (r²SCAN, r²SCAN+rVV10, PBEsol, RPBE) (1 atoms): 44 s on 16 vCPUs (Intel Xeon).", "r²SCAN single point in VASP, with Bader's charges by critic2 (84 atoms): 365 s on 32 vCPUs (AMD EPYC)."]}